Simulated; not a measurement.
{"film": "amorphous Ga₂O₃", "defect": "one added H", "method": "Plane-wave PAW DFT in VASP 6.6.1, with the potentials In_d, Ga_d_GW, Zn, O and H, at 450 eV, in a periodic amorphous cell of about 72 metal atoms, made self-consistent at the one k-point (¼, ¼, ¼). Each run begins with a rough one in PBEsol, which in a charged cell gives a BRMIX warning, as it starts from neutral atoms. Every run is a single point at a structure that r²SCAN relaxed in our DFT code, in a cell that a learned potential had quenched. A defect's structure is a minimum from a search about one site. It needn't be the lowest there, nor its charge the stable one. The cell has one defect for about 100 O, and a uniform background cancels any charge. Its O are matched to the perfect film's by the least movement, which also names any vacant site, and a distance from the defect is from the nearest of that site and its H. r²SCAN and LAK are meta-GGAs, and HSE06 is a screened hybrid. A shift is a core electron's binding energy, as XPS sees it, less its element's mean in the perfect cell. An initial-state shift has no hole, and is that of the depth of r²SCAN's 1s level, for the metals too. A shift with the hole comes from the cost in total energy of taking an electron from one atom's O 1s, In 3d, Ga 2p or Zn 2p shell and out of the cell, while the valence electrons relax, without spin, and the atoms and the other core electrons are held. That cost less the 1s level's depth is set against its mean over eight O, or two atoms of that metal, drawn at random from the perfect cell, and the difference is added to the initial-state shift. A defect's cell is aligned with the perfect one on the levels of the half of the atoms that lie furthest from the defect. The atoms described are any hydroxyl's O, the nearest metal to any H on metal and, where electrons are trapped, the nearby metal or pair of metals whose spheres gain most s electrons in r²SCAN. Beside an H, those must also match the metals that hold the electrons in our DFT code. If that leaves no O or no metal, the most changed one is added, which is that within 4 Å whose 1s level the defect moves most, up or down. In, Ga and Zn count as bonded to O within 2.65, 2.35 and 2.5 Å, and to H within 2.45, 2.2 and 2.25, and H to O within 1.3.", "film's_making": "The film is modelled by 8 cubic, periodic and stoichiometric cells of 180 atoms, with no surface and no hydrogen of their own. A learned potential cooled each from a melt, at 10 K/ps from 1,900 to 700 K, at no pressure. r²SCAN relaxed the cells to zero pressure, though a cube keeps a shear stress of about 1 GPa, and aged them: it put a vacancy (neutral, and +2) or a proton at each O, or a hydride beside each metal atom, relaxed, undid that and relaxed again, and kept any form that was over 0.04 eV lower with no O–O or metal–metal bond. A wider search can still find lower ones. A sputtered or ALD film isn't made so, and its structure may differ.", "known_errors": "An initial-state shift can have the wrong sign beside a defect: in our first 450 or so defects, r²SCAN's hole added 0.4 to 1.0 eV at a hydroxyl, and took 0.3 to 1.0 eV from a metal with trapped electrons, 0.2 ± 0.1 from a hydride's metal and 0.1 ± 0.2 from an O beside a vacancy. Beside a charged defect that was alone, with no free carriers, the shifts would be roughly 0.2 eV higher for each positive charge and lower for each negative one, which can be 100% of them, and that isn't added. The few drawn atoms leave the zero of the shifts with a hole unsure by about 0.04 eV, or 8% of a shift of 0.5 eV. In five defects' cells, a cutoff of 600 eV or four k-points moved r²SCAN's shifts by at most 0.01 eV, or 2% of their mean size. Between gases, such shifts were within about 5% of those of PySCF with all electrons, though each metal had only two or three gases. No larger cell was tried, and no second code has repeated a film.", "lab_check": "Against hydroxyls' measured O 1s shifts in eight crystalline hydroxides and oxyhydroxides, r²SCAN's were 14% (0.16 eV) off on average, mostly too small, which passes our bar of 25%. LAK's and HSE06's were 12% off. In amorphous InGaZnO₄, ZnGa₂O₄ and ZnAl₂O₄, seven separations of O 1s from a metal's line, less the same in that metal's own oxide, were 92% (0.23 eV) off in r²SCAN, which misses that bar, though the sources themselves scatter by 0.1 to 0.3 eV. The shifts of metal–metal bonds in GaSe and InSe had the right sign and were 33% too small, but are too few for a test. No shift at a vacancy or a hydride was checked.", "series": "XPS shifts: added H atoms in amorphous Ga₂O₃", "cell": {"name": "cell 6, site 126", "atoms_with_no_defect": "Ga72 O108", "side_Å": 12.91, "film's_density_g/cm³": 5.26}, "charge": "−1", "hydrogen_is": "H on metal", "atoms_within_4_Å_of_the_defect_or_described_below,_by_their_numbers_in_this_cell,_xyz_in_Å": "H 180: 0.00 0.00 0.00; Ga 49: -1.53 0.14 0.03; O 132: 2.17 0.05 -0.48; Ga 15: 2.13 0.16 1.45; Ga 13: 1.75 -1.56 -1.19; O 134: -2.12 -1.55 0.44; O 107: 1.51 1.93 1.14; Ga 1: 1.70 1.98 -0.73; O 137: -1.87 1.54 1.23; O 123: 0.49 1.78 -2.18; O 139: 0.65 -1.06 -2.61; O 126: -2.43 0.67 -1.48; O 155: 1.76 -1.73 1.68; O 114: 0.86 -3.07 -0.67; Ga 45: -1.43 2.01 -2.33; O 96: 1.26 0.21 3.20; Ga 41: 1.29 0.53 -3.32; Ga 58: 0.66 -3.43 1.15; O 94: -1.78 -0.61 3.19; O 151: -0.45 -2.83 2.50; O 124: -2.06 -2.14 -2.44; Ga 11: 0.77 -1.63 3.40; Ga 69: -2.30 -2.26 2.19; Ga 29: -2.27 1.14 2.98; Ga 30: -2.62 -2.90 -0.74", "about_this_form": ["This form came from a search for H on metal, which usually isn't the lowest at this charge: in r²SCAN a hydroxyl beside a metal–metal bond is often lower."], "atoms": [{"line": "O 1s of atom 137", "is": "the most changed O within 4 Å", "neighbours_(and_how_many_O_each_metal_has)": "Ga at 1.84 Å (4 O), Ga at 1.86 Å (4 O), Ga at 1.87 Å (3 O)", "from_the_defect_Å": 2.72, "in_the_perfect_film": "Ga at 1.85 Å (4 O), Ga at 1.87 Å (4 O), Ga at 1.93 Å (4 O)", "moved_from_there_Å": 0.1, "initial-state_shift_in_r²SCAN_eV": -0.04, "of_which_the_change_from_the_perfect_film_eV": -0.4, "shift_with_the_hole_eV": {"r²SCAN": 0.08, "LAK": 0.08, "HSE06": 0.08}}, {"line": "Ga 2p of atom 49", "is": "the nearest metal to an H on metal", "neighbours": "O at 1.83, 1.84 and 1.87 Å; H at 1.53 Å; nearest metal Ga at 3.01 Å", "from_the_defect_Å": 1.53, "in_the_perfect_film": "O at 1.79, 1.82, 1.85 and 1.89 Å; nearest metal Ga at 3.03 Å", "moved_from_there_Å": 1.14, "initial-state_shift_in_r²SCAN_eV": -0.59, "of_which_the_change_from_the_perfect_film_eV": -0.48, "shift_with_the_hole_eV": {"r²SCAN": -0.65, "LAK": -0.7, "HSE06": -0.68}}], "other_atoms_within_4_Å": {"columns": "the atom (and its neighbours), its distance from the defect in Å, its initial-state shift in r²SCAN, and the change in that from the perfect film, in eV", "rows": ["O 132 (Ga3) 2.23 -0.43 -0.14", "Ga 15 (5 O) 2.58 -0.13 0.07", "Ga 13 (4 O) 2.63 -0.14 -0.03", "O 134 (Ga3) 2.66 -0.28 -0.35", "O 107 (Ga3) 2.70 -0.79 -0.01", "Ga 1 (5 O) 2.71 -0.21 -0.07", "O 123 (Ga3) 2.86 0.18 -0.04", "O 139 (Ga3) 2.89 0.03 -0.11", "O 126 (Ga3) 2.92 -0.44 -0.23", "O 155 (Ga4) 2.98 -0.13 0.07", "O 114 (Ga3) 3.26 0.54 0.09", "Ga 45 (5 O) 3.39 -0.34 -0.06", "O 96 (Ga3) 3.44 0.24 -0.01", "Ga 41 (4 O) 3.60 -0.22 -0.03", "Ga 58 (5 O) 3.68 -0.36 0.03", "O 94 (Ga3) 3.70 -0.02 0.01", "O 151 (Ga3) 3.80 -0.15 -0.09", "O 124 (Ga3) 3.84 0.33 0.01", "Ga 11 (5 O) 3.84 0.06 -0.01", "Ga 69 (6 O) 3.90 -0.41 -0.05", "Ga 29 (4 O) 3.92 -0.04 -0.12", "Ga 30 (5 O) 3.98 -0.20 -0.10"]}, "initial-state_shifts_in_r²SCAN_of_the_cell's_108_O": {"mean_change_from_the_perfect_film_of_the_13_within_4_Å_eV": -0.09, "greatest_eV": {"here": 1.02, "at_the_same_sites_in_the_perfect_film": 1.18}, "number_over_+0.8_eV": {"here": 2, "at_the_same_sites_in_the_perfect_film": 2}}, "rough_addition_to_the_shifts_beside_the_defect_if_it_were_alone,_with_no_background_or_free_carriers,_as_a_point_charge_in_the_film's_calculated_static_permittivity_eV": -0.23, "mean_seconds_for_one_hole_on_16_vCPUs,_with_the_last_two_starting_from_r²SCAN's_orbitals": {"the start in PBEsol": 309, "r²SCAN": 372, "LAK": 367, "HSE06": 2370}, "run_times": ["r²SCAN ground state, with core levels and field gradients, in VASP, 2 runs (180 to 181 atoms): 647 to 689 s each on 16 vCPUs (AMD EPYC).", "single points with a core hole in r²SCAN, then LAK, then HSE06, in VASP, 2 runs (181 atoms): 2,884 to 3,956 s each on 16 vCPUs (AMD EPYC, Intel Xeon).", "LAK ground state, with core levels and field gradients, in VASP (181 atoms): 1,445 s on 16 vCPUs (Intel Xeon).", "HSE06 ground state, with core levels and field gradients, in VASP (181 atoms): 2,206 s on 16 vCPUs (Intel Xeon)."]}